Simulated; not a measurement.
{"material": "PtTe on CdZnTe₂(110)", "family": "metallic compounds on III–V and II–VI semiconductors", "design": {"semiconductor": "CdZnTe2", "face": "(110)", "contact": "PtTe"}, "name": "PtTe on CdZnTe₂(110)", "semiconductor": "CdZnTe2", "semiconductor_face": "(110)", "contact": "PtTe", "contact_structure": "relaxed from COD 8104022", "contact_space_group": "R-3m", "spin": "none, so any magnetic order is left out", "terminating_element": null, "segregated_element": null, "method": "Periodic cells of alternating semiconductor and contact, each with two interfaces and its own orientation of the contact, which takes the strain. The learned potential PET-MAD chose each cell's endings and arrangement. Our DFT code then relaxed all but the semiconductor's middle in r²SCAN (PAW, 480 eV). A barrier joins r²SCAN's Fermi level to the bulk's HSE06 band edges through the electrostatic potential in that middle, with spin–orbit coupling in the valence edge. It and the interface energy are means of the cell's two interfaces. The interface energy is against the bulk semiconductor and the strained contact, whose strain energy is the learned potential's, at the chemical potentials given, which are in the middle of any range that is left free, and against the pure element for any added atoms. That with no reservoir has each cell at the potentials that favour it least, of those that the two crystals allow with the difference between the two mixed elements held as given. A relaxation has settled once its forces are under 0.12 eV/Å and the next step promises under 0.03 eV, or once they are under 0.35 eV/Å and two steps have gained under 0.03 eV.", "check_against_measurements": {"summary": "This method failed its comparison with measurements on such contacts. Against 47 published barriers of cleanly laid contacts on III–V crystals, nearly all pure metals and two on an antimony-covered face, it was 0.30 eV off (root mean square), and 0.19 eV too low on average. The difference between two contacts on one crystal was 0.22 eV off, which is worse than the 0.17 eV of predicting none, though the difference between two semiconductors under one metal did beat that. These compounds, the ordered alloys and interface energies are unchecked. So these values are this method's, and aren't known to be a real contact's.", "properties": {}}, "notes": ["with one cell, the barrier is that of the arrangement found, and another search could give a different one", "every interface is clean and at 0 K; the search lets the outer 3 to 4 Å of each crystal mix, which for a reactive metal can take up most or all of the contact, as that may be only 11 Å thick", "the search is short and can miss the lowest arrangement, and the barriers have no image lowering or band bending", "the k-mesh is shifted to leave out the zone's centre, so states at a band's very edge aren't sampled; a negative barrier means that the Fermi level lies in the band, and its size is rough", "VASP supplied the band edges' small steps from the k-mesh to the true extrema, and the spin–orbit shift", "the two mixed elements' chemical potentials differ as the energies of formation of CdTe and ZnTe do, or as nearly as the contact allows", "CdZnTe₂ is an ordered crystal, which stands for the alloy with equal parts", "a parent compound's calculated gap is 0.2 to 0.4 eV too narrow, so this crystal's is probably narrower than the real alloy's", "the comparison with measurements above has no II–VI crystal; in a separate one, electron barriers on ZnS, ZnTe and CdTe were nearly 0.4 eV too low"], "electron_barrier_eV": 0.76, "hole_barrier_eV": 0.71, "hse06_band_gap_eV": 1.48, "interface_energy_J_per_m2": 0.69, "interface_energy_with_no_reservoir_J_per_m2": 0.74, "values_are": "means over the cells", "cells_without_a_result": 0, "barrier_standard_error_eV": 0.14, "barrier_standard_error_is": "from the 0.14 eV by which such a contact's cells usually scatter", "chemical_potentials_against_the_elements_eV": {"Cd": -0.73, "Zn": -0.73, "Te": -0.38, "Pt": -0.38}, "cells": [{"contact_face": "(01-12)", "contact_strains_percent": [4.5, -5.7], "area_angstrom2": 114.0, "formula": "Cd27Pt32Te88Zn27", "electron_barrier_eV": 0.76, "hole_barrier_eV": 0.71, "interface_energy_J_per_m2": 0.69, "rough_electron_barriers_at_the_semiconductors_upper_and_lower_faces_from_the_field_in_its_middle_eV": [0.63, 0.9], "k_mesh": [4, 2, 1], "largest_force_eV_per_angstrom": 0.078, "relaxation_settled": true, "thickest_mixed_layer_angstrom": 0.0, "contact_atoms": 64, "contact_atoms_over_3.6_angstrom_from_the_semiconductors": 46, "structure_from_the_learned_potential": {"lattice_angstrom": [[4.468, 6.376, 0.0], [-13.403, 6.376, 0.0], [-1.863, 0.749, 44.603]], "species": ["Pt", "Te", "Pt", "Pt", "Pt", "Te", "Te", "Te", "Te", "Te", "Te", "Pt", "Pt", "Pt", "Pt", "Te", "Te", "Cd", "Te", "Cd", "Te", "Cd", "Te", "Te", "Te", "Zn", "Te", "Zn", "Te", "Zn", "Zn", "Cd", "Cd", "Te", "Cd", "Te", "Te", "Cd", "Te", "Zn", "Te", "Zn", "Te", "Zn", "Te", "Zn", "Te", "Te", "Cd", "Te", "Cd", "Te", "Cd", "Te", "Cd", "Zn", "Te", "Zn", "Te", "Zn", "Te", "Zn", "Te", "Te", "Cd", "Te", "Cd", "Te", "Cd", "Te", "Cd", "Zn", "Te", "Zn", "Te", "Zn", "Te", "Zn", "Te", "Te", "Cd", "Te", "Cd", "Te", "Cd", "Te", "Cd", "Zn", "Te", "Zn", "Te", "Zn", "Te", "Zn", "Te", "Te", "Cd", "Te", "Cd", "Te", "Cd", "Te", "Cd", "Te", "Zn", "Te", "Zn", "Zn", "Te", "Zn", "Te", "Cd", "Cd", "Cd", "Te", "Te", "Cd", "Te", "Te", "Te", "Zn", "Te", "Zn", "Zn", "Te", "Te", "Te", "Pt", "Pt", "Pt", "Te", "Pt", "Te", "Te", "Te", "Te", "Te", "Te", "Pt", "Pt", "Pt", "Pt", "Pt", "Pt", "Pt", "Pt", "Te", "Te", "Te", "Te", "Te", "Te", "Te", "Te", "Pt", "Pt", "Pt", "Pt", "Pt", "Pt", "Pt", "Pt", "Te", "Te", "Te", "Te", "Te", "Te", "Te", "Te", "Pt", "Pt", "Pt", "Pt"], "cartesian_positions_angstrom": [[-9.301, 5.591, -18.388], [-5.779, 5.145, -18.236], [-7.082, 8.694, -18.376], [-1.443, 4.092, -18.124], [0.884, 7.302, -18.073], [2.269, 3.925, -17.809], [0.021, 0.772, -17.79], [-3.806, 8.72, -17.529], [-6.898, 11.007, -17.119], [-1.21, 6.368, -16.764], [-8.502, 7.389, -16.608], [0.306, 2.941, -16.356], [-5.735, 7.184, -16.494], [2.575, 6.138, -16.324], [-7.6, 4.716, -16.438], [-2.408, 2.479, -16.127], [0.514, 5.17, -14.865], [-10.933, 8.835, -14.741], [-4.373, 5.58, -14.744], [-6.408, 9.141, -14.703], [-9.236, 11.143, -14.461], [-6.249, 3.603, -14.199], [-8.913, 4.669, -14.085], [-2.183, 1.619, -12.493], [-2.089, 7.889, -12.363], [4.249, 6.254, -12.254], [-11.266, 7.62, -12.252], [-4.524, 6.552, -12.308], [-6.815, 7.927, -12.182], [-8.934, 6.374, -12.063], [0.18, 6.586, -12.034], [-2.248, 3.155, -10.163], [-11.195, 9.482, -10.109], [-4.413, 5.0, -10.119], [-6.599, 3.21, -10.075], [-9.021, 11.26, -9.986], [0.012, 4.882, -10.046], [-6.74, 9.635, -9.953], [-8.9, 4.856, -9.919], [-8.939, 6.395, -7.77], [-6.696, 7.828, -7.795], [-4.443, 6.382, -7.826], [-2.205, 7.851, -7.838], [-13.448, 6.389, -7.795], [-11.193, 7.824, -7.821], [0.017, 6.373, -7.813], [-2.252, 1.503, -7.849], [-8.936, 4.912, -5.585], [-6.702, 9.564, -5.585], [-4.468, 4.912, -5.585], [-6.702, 3.188, -5.585], [-8.936, 11.288, -5.585], [2.234, 3.188, -5.585], [0.0, 4.912, -5.585], [-2.234, 3.188, -5.585], [-8.936, 6.376, -3.351], [-6.702, 7.841, -3.351], [-4.468, 6.376, -3.351], [-2.234, 7.841, -3.351], [-13.403, 6.376, -3.351], [-11.169, 7.841, -3.351], [0.0, 6.376, -3.351], [-2.234, 1.464, -3.351], [-8.936, 4.912, -1.117], [-6.702, 9.564, -1.117], [-4.468, 4.912, -1.117], [-6.702, 3.188, -1.117], [-8.936, 11.288, -1.117], [2.234, 3.188, -1.117], [0.0, 4.912, -1.117], [-2.234, 3.188, -1.117], [-8.936, 6.376, 1.117], [-6.702, 7.841, 1.117], [-4.468, 6.376, 1.117], [-2.234, 7.841, 1.117], [-13.403, 6.376, 1.117], [-11.169, 7.841, 1.117], [0.0, 6.376, 1.117], [-2.234, 1.464, 1.117], [-8.936, 4.912, 3.351], [-6.702, 9.564, 3.351], [-4.468, 4.912, 3.351], [-6.702, 3.188, 3.351], [-8.936, 11.288, 3.351], [2.234, 3.188, 3.351], [0.0, 4.912, 3.351], [-2.234, 3.188, 3.351], [-8.936, 6.376, 5.585], [-6.702, 7.841, 5.585], [-4.468, 6.376, 5.585], [-2.234, 7.841, 5.585], [-13.403, 6.376, 5.585], [-11.169, 7.841, 5.585], [0.0, 6.376, 5.585], [-2.234, 1.464, 5.585], [-8.897, 4.937, 7.852], [-6.663, 9.593, 7.781], [-4.462, 4.938, 7.839], [-6.68, 3.192, 7.805], [-8.932, 11.266, 7.789], [2.234, 3.185, 7.793], [-0.017, 4.896, 7.807], [-2.255, 3.184, 7.808], [-11.172, 7.751, 9.979], [-8.853, 6.444, 10.069], [-2.253, 1.418, 10.013], [-0.01, 6.374, 10.013], [-4.473, 6.42, 10.056], [-6.654, 7.928, 10.057], [-8.97, 12.651, 10.054], [-2.226, 7.864, 10.084], [2.357, 3.449, 11.762], [-6.706, 3.431, 12.07], [-6.686, 9.773, 12.188], [-0.075, 4.779, 12.176], [-4.378, 4.978, 12.294], [-2.265, 2.999, 12.325], [-8.93, 11.435, 12.361], [-8.916, 5.142, 12.415], [-6.619, 8.263, 14.584], [0.954, 5.381, 14.545], [-2.71, 1.495, 14.633], [-5.084, 6.059, 14.626], [-8.176, 6.065, 14.914], [-2.472, 9.037, 14.932], [1.063, 1.592, 14.897], [-9.352, 10.49, 16.064], [-4.503, 8.059, 16.35], [-6.566, 4.815, 16.4], [1.37, 3.758, 16.382], [-3.418, 4.909, 16.49], [3.592, 6.895, 16.395], [-10.506, 6.598, 16.545], [-0.754, 7.778, 16.873], [-6.263, 6.934, 17.938], [-4.035, 10.17, 17.929], [-0.553, 2.702, 17.862], [1.697, 5.862, 17.912], [-2.807, 6.872, 18.161], [-10.3, 8.789, 18.047], [-8.157, 11.925, 18.016], [-4.909, 3.613, 18.25], [-4.753, 5.864, 19.767], [-10.125, 10.955, 19.614], [-2.504, 9.083, 19.754], [-12.364, 7.78, 19.547], [-9.028, 7.484, 19.906], [-1.302, 5.82, 20.026], [-6.795, 10.648, 19.81], [-3.434, 2.605, 20.125], [1.406, 3.499, 21.074], [-4.335, 7.992, 21.261], [3.71, 6.681, 21.12], [-6.581, 4.796, 21.276], [-3.078, 4.724, 21.603], [-8.59, 9.57, 21.399], [-0.846, 7.897, 21.573], [-10.876, 6.365, 21.354], [-2.849, 6.971, 23.152], [-8.378, 11.759, 22.971], [-5.1, 3.75, 23.142], [-10.643, 8.582, 22.899], [-7.208, 8.369, 23.267], [0.621, 6.86, 23.473], [-9.535, 5.1, 23.213], [-1.582, 3.706, 23.482], [-10.279, 10.685, 24.4], [-2.476, 9.093, 24.676], [-12.494, 7.553, 24.405], [-4.722, 5.886, 24.598], [-1.222, 5.801, 25.008], [-6.84, 10.429, 24.831], [-3.43, 2.602, 24.97], [-9.094, 7.225, 24.667]]}, "structure_relaxed_in_r2scan": {"lattice_angstrom": [[4.468, 6.376, 0.0], [-13.403, 6.376, 0.0], [-1.854, 0.746, 44.581]], "species": ["Pt", "Te", "Pt", "Pt", "Pt", "Te", "Te", "Te", "Te", "Te", "Te", "Pt", "Pt", "Pt", "Pt", "Te", "Te", "Cd", "Te", "Cd", "Te", "Cd", "Te", "Te", "Te", "Zn", "Te", "Zn", "Te", "Zn", "Zn", "Cd", "Cd", "Te", "Cd", "Te", "Te", "Cd", "Te", "Zn", "Te", "Zn", "Te", "Zn", "Te", "Zn", "Te", "Te", "Cd", "Te", "Cd", "Te", "Cd", "Te", "Cd", "Zn", "Te", "Zn", "Te", "Zn", "Te", "Zn", "Te", "Te", "Cd", "Te", "Cd", "Te", "Cd", "Te", "Cd", "Zn", "Te", "Zn", "Te", "Zn", "Te", "Zn", "Te", "Te", "Cd", "Te", "Cd", "Te", "Cd", "Te", "Cd", "Zn", "Te", "Zn", "Te", "Zn", "Te", "Zn", "Te", "Te", "Cd", "Te", "Cd", "Te", "Cd", "Te", "Cd", "Te", "Zn", "Te", "Zn", "Zn", "Te", "Zn", "Te", "Cd", "Cd", "Cd", "Te", "Te", "Cd", "Te", "Te", "Te", "Zn", "Te", "Zn", "Zn", "Te", "Te", "Te", "Pt", "Pt", "Pt", "Te", "Pt", "Te", "Te", "Te", "Te", "Te", "Te", "Pt", "Pt", "Pt", "Pt", "Pt", "Pt", "Pt", "Pt", "Te", "Te", "Te", "Te", "Te", "Te", "Te", "Te", "Pt", "Pt", "Pt", "Pt", "Pt", "Pt", "Pt", "Pt", "Te", "Te", "Te", "Te", "Te", "Te", "Te", "Te", "Pt", "Pt", "Pt", "Pt"], "cartesian_positions_angstrom": [[-9.278, 5.609, -18.396], [-5.785, 5.131, -18.229], [-7.068, 8.705, -18.371], [-1.468, 4.074, -18.113], [0.875, 7.325, -18.083], [2.238, 3.91, -17.823], [0.009, 0.741, -17.79], [-3.811, 8.708, -17.529], [-6.889, 11.03, -17.147], [-1.219, 6.361, -16.807], [-8.486, 7.384, -16.606], [0.306, 2.897, -16.363], [-5.744, 7.185, -16.491], [2.563, 6.104, -16.337], [-7.601, 4.688, -16.435], [-2.409, 2.443, -16.135], [0.501, 5.139, -14.894], [-10.878, 8.851, -14.77], [-4.375, 5.604, -14.744], [-6.455, 9.155, -14.712], [-9.207, 11.167, -14.47], [-6.226, 3.596, -14.206], [-8.902, 4.642, -14.07], [-2.177, 1.626, -12.5], [-2.093, 7.882, -12.372], [4.244, 6.257, -12.256], [-11.271, 7.631, -12.279], [-4.554, 6.538, -12.308], [-6.824, 7.93, -12.179], [-8.942, 6.372, -12.079], [0.188, 6.616, -11.994], [-2.246, 3.156, -10.171], [-11.187, 9.483, -10.137], [-4.415, 4.997, -10.115], [-6.605, 3.205, -10.093], [-9.014, 11.268, -9.987], [0.016, 4.883, -10.037], [-6.736, 9.64, -9.964], [-8.899, 4.861, -9.919], [-8.941, 6.4, -7.774], [-6.696, 7.836, -7.794], [-4.445, 6.385, -7.83], [-2.206, 7.857, -7.839], [-13.446, 6.394, -7.8], [-11.192, 7.835, -7.827], [0.018, 6.378, -7.815], [-2.25, 1.511, -7.848], [-8.936, 4.912, -5.585], [-6.702, 9.564, -5.585], [-4.468, 4.912, -5.585], [-6.702, 3.188, -5.585], [-8.936, 11.288, -5.585], [2.234, 3.188, -5.585], [0.0, 4.912, -5.585], [-2.234, 3.188, -5.585], [-8.936, 6.376, -3.351], [-6.702, 7.841, -3.351], [-4.468, 6.376, -3.351], [-2.234, 7.841, -3.351], [-13.403, 6.376, -3.351], [-11.169, 7.841, -3.351], [0.0, 6.376, -3.351], [-2.234, 1.464, -3.351], [-8.936, 4.912, -1.117], [-6.702, 9.564, -1.117], [-4.468, 4.912, -1.117], [-6.702, 3.188, -1.117], [-8.936, 11.288, -1.117], [2.234, 3.188, -1.117], [0.0, 4.912, -1.117], [-2.234, 3.188, -1.117], [-8.936, 6.376, 1.117], [-6.702, 7.841, 1.117], [-4.468, 6.376, 1.117], [-2.234, 7.841, 1.117], [-13.403, 6.376, 1.117], [-11.169, 7.841, 1.117], [0.0, 6.376, 1.117], [-2.234, 1.464, 1.117], [-8.936, 4.912, 3.351], [-6.702, 9.564, 3.351], [-4.468, 4.912, 3.351], [-6.702, 3.188, 3.351], [-8.936, 11.288, 3.351], [2.234, 3.188, 3.351], [0.0, 4.912, 3.351], [-2.234, 3.188, 3.351], [-8.936, 6.376, 5.585], [-6.702, 7.841, 5.585], [-4.468, 6.376, 5.585], [-2.234, 7.841, 5.585], [-13.403, 6.376, 5.585], [-11.169, 7.841, 5.585], [0.0, 6.376, 5.585], [-2.234, 1.464, 5.585], [-8.901, 4.941, 7.852], [-6.667, 9.591, 7.79], [-4.465, 4.937, 7.832], [-6.688, 3.19, 7.815], [-8.937, 11.265, 7.784], [2.227, 3.178, 7.809], [-0.018, 4.9, 7.81], [-2.258, 3.185, 7.814], [-11.184, 7.746, 9.991], [-8.857, 6.44, 10.086], [-2.257, 1.419, 10.014], [-0.012, 6.364, 10.038], [-4.481, 6.424, 10.048], [-6.658, 7.933, 10.064], [-8.984, 12.638, 10.057], [-2.229, 7.866, 10.09], [2.326, 3.413, 11.818], [-6.739, 3.439, 12.082], [-6.688, 9.765, 12.215], [-0.095, 4.769, 12.2], [-4.39, 4.968, 12.267], [-2.272, 2.964, 12.353], [-8.949, 11.421, 12.358], [-8.93, 5.159, 12.431], [-6.641, 8.302, 14.634], [0.961, 5.368, 14.562], [-2.765, 1.49, 14.662], [-5.204, 6.091, 14.522], [-8.193, 6.113, 14.975], [-2.428, 9.01, 14.957], [1.055, 1.596, 14.924], [-9.371, 10.497, 16.044], [-4.418, 7.94, 16.378], [-6.547, 4.806, 16.415], [1.36, 3.742, 16.411], [-3.54, 5.039, 16.418], [3.574, 6.894, 16.402], [-10.515, 6.568, 16.553], [-0.687, 7.787, 16.955], [-6.257, 6.931, 17.943], [-4.03, 10.124, 17.877], [-0.569, 2.712, 17.854], [1.693, 5.848, 17.911], [-2.74, 6.849, 18.227], [-10.26, 8.758, 18.048], [-8.162, 11.89, 18.009], [-4.863, 3.645, 18.271], [-4.732, 5.88, 19.799], [-10.144, 10.935, 19.611], [-2.489, 9.107, 19.732], [-12.39, 7.775, 19.523], [-9.028, 7.468, 19.927], [-1.261, 5.809, 20.076], [-6.81, 10.636, 19.817], [-3.421, 2.625, 20.167], [1.393, 3.462, 21.054], [-4.304, 8.028, 21.25], [3.71, 6.684, 21.099], [-6.595, 4.804, 21.265], [-3.066, 4.737, 21.617], [-8.58, 9.568, 21.386], [-0.84, 7.913, 21.572], [-10.877, 6.354, 21.337], [-2.856, 6.993, 23.14], [-8.402, 11.769, 22.946], [-5.108, 3.765, 23.131], [-10.632, 8.591, 22.899], [-7.195, 8.388, 23.266], [0.586, 6.848, 23.464], [-9.536, 5.128, 23.197], [-1.562, 3.704, 23.485], [-10.275, 10.686, 24.386], [-2.476, 9.118, 24.658], [-12.482, 7.546, 24.38], [-4.708, 5.883, 24.583], [-1.225, 5.789, 24.997], [-6.817, 10.444, 24.812], [-3.426, 2.589, 24.938], [-9.06, 7.23, 24.628]]}}], "notes_on_the_results": {"notes": ["the search could add or remove atoms at the chemical potentials given, as if from a reservoir, and the interface energy includes what that gained; had the two crystals been their only source, with pure elements left over or the alloy's proportions shifted, the same cells would give 0.74 J/m², or less if those elements reacted in turn"]}, "run_times": ["structure search with the learned potential PET-MAD (174 atoms): 518 s on 16 vCPUs (Intel Xeon).", "r²SCAN relaxation in our DFT code (174 atoms): 415 s on 60 vCPUs (AMD EPYC).", "r²SCAN single point in our DFT code (174 atoms): 815 s on 60 vCPUs (AMD EPYC)."]}